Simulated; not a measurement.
{"formula": "Y2VO5", "space_group": "C2/c", "property": "Raman spectrum", "method": {"name": "harmonic modes at Γ, from force constants by displacements in r²SCAN+U", "program": "The DFT code, with our own scripts for the modes and their symmetries", "known_error": "In our tests on 11 magnets with a gap, ten of them with a U, half of 62 measured Raman lines were met within 1.2%, and nine in ten within 3.8%."}, "notes": ["Only a few kinds of bond are examined in naming a mode's motion, so it may also stretch others.", "Scattering by magnons is left out.", "The remaining notes are on the crystal's structure and ground state.", "r²SCAN+U can choose the wrong magnetic order, or give one to a crystal that really has none.", "A U can give moments to a compound with one d electron that really has none, as it does the metal SrVO₃, and VO₂, whose ions really pair."], "caution": "The crystal's structure or ground state is in some doubt; see the notes after the results.", "values": {"lines_allowed_by_symmetry": 48, "strongest_line_cm-1": null, "strongest_line_percent_of_area": null, "strongest_line_efficiency_1e-9_per_cm_per_sr": null, "total_efficiency_1e-9_per_cm_per_sr": null, "lines": [{"frequency_cm-1": 74, "symmetry": "Bg", "kinetic_energy_and_motion": "Y 65%, O 23%"}, {"frequency_cm-1": 102, "symmetry": "Ag", "kinetic_energy_and_motion": "Y 71%, O 19%"}, {"frequency_cm-1": 104, "symmetry": "Bg", "kinetic_energy_and_motion": "Y 46%, O 36%, V 18%"}, {"frequency_cm-1": 113, "symmetry": "Ag", "kinetic_energy_and_motion": "O 35%, V 35%, Y 30%; shifts VO₄ groups"}, {"frequency_cm-1": 124, "symmetry": "Bg", "kinetic_energy_and_motion": "Y 45%, O 33%, V 22%"}, {"frequency_cm-1": 135, "symmetry": "Ag", "kinetic_energy_and_motion": "Y 64%, O 28%"}, {"frequency_cm-1": 146, "symmetry": "Bg", "kinetic_energy_and_motion": "Y 58%, O 36%"}, {"frequency_cm-1": 148, "symmetry": "Ag", "kinetic_energy_and_motion": "Y 55%, O 25%, V 20%"}, {"frequency_cm-1": 154, "symmetry": "Bg", "kinetic_energy_and_motion": "Y 87%"}, {"frequency_cm-1": 173, "symmetry": "Bg", "kinetic_energy_and_motion": "Y 51%, O 25%, V 24%"}, {"frequency_cm-1": 174, "symmetry": "Ag", "kinetic_energy_and_motion": "Y 63%, O 25%"}, {"frequency_cm-1": 176, "symmetry": "Ag", "kinetic_energy_and_motion": "Y 63%, V 19%, O 18%"}, {"frequency_cm-1": 177, "symmetry": "Bg", "kinetic_energy_and_motion": "O 46%, Y 35%, V 18%"}, {"frequency_cm-1": 197, "symmetry": "Bg", "kinetic_energy_and_motion": "O 51%, Y 43%"}, {"frequency_cm-1": 200, "symmetry": "Ag", "kinetic_energy_and_motion": "O 57%, Y 34%"}, {"frequency_cm-1": 209, "symmetry": "Ag", "kinetic_energy_and_motion": "Y 50%, O 46%"}, {"frequency_cm-1": 233, "symmetry": "Ag", "kinetic_energy_and_motion": "O 52%, Y 39%"}, {"frequency_cm-1": 235, "symmetry": "Bg", "kinetic_energy_and_motion": "O 56%, V 25%, Y 19%"}, {"frequency_cm-1": 242, "symmetry": "Bg", "kinetic_energy_and_motion": "Y 53%, O 39%"}, {"frequency_cm-1": 265, "symmetry": "Bg", "kinetic_energy_and_motion": "O 44%, Y 35%, V 21%"}, {"frequency_cm-1": 270, "symmetry": "Ag", "kinetic_energy_and_motion": "Y 46%, O 35%, V 18%"}, {"frequency_cm-1": 279, "symmetry": "Ag", "kinetic_energy_and_motion": "O 53%, Y 32%, V 15%"}, {"frequency_cm-1": 283, "symmetry": "Bg", "kinetic_energy_and_motion": "O 67%, Y 22%; stretches Y–O"}, {"frequency_cm-1": 287, "symmetry": "Ag", "kinetic_energy_and_motion": "O 59%, V 21%, Y 20%"}, {"frequency_cm-1": 305, "symmetry": "Bg", "kinetic_energy_and_motion": "O 83%; stretches Y–O"}, {"frequency_cm-1": 307, "symmetry": "Ag", "kinetic_energy_and_motion": "O 81%; turns VO₄ groups"}, {"frequency_cm-1": 329, "symmetry": "Bg", "kinetic_energy_and_motion": "O 93%; stretches Y–O"}, {"frequency_cm-1": 334, "symmetry": "Ag", "kinetic_energy_and_motion": "O 90%; bends VO₄ groups"}, {"frequency_cm-1": 348, "symmetry": "Bg", "kinetic_energy_and_motion": "O 86%; stretches Y–O"}, {"frequency_cm-1": 348, "symmetry": "Ag", "kinetic_energy_and_motion": "O 90%; stretches Y–O"}, {"frequency_cm-1": 361, "symmetry": "Bg", "kinetic_energy_and_motion": "O 90%; stretches Y–O"}, {"frequency_cm-1": 372, "symmetry": "Ag", "kinetic_energy_and_motion": "O 89%; stretches Y–O"}, {"frequency_cm-1": 380, "symmetry": "Bg", "kinetic_energy_and_motion": "O 83%; bends VO₄ groups"}, {"frequency_cm-1": 389, "symmetry": "Ag", "kinetic_energy_and_motion": "O 89%; stretches Y–O"}, {"frequency_cm-1": 425, "symmetry": "Ag", "kinetic_energy_and_motion": "O 92%; bends VO₄ groups"}, {"frequency_cm-1": 426, "symmetry": "Bg", "kinetic_energy_and_motion": "O 90%; bends VO₄ groups"}, {"frequency_cm-1": 437, "symmetry": "Ag", "kinetic_energy_and_motion": "O 89%; bends VO₄ groups"}, {"frequency_cm-1": 452, "symmetry": "Bg", "kinetic_energy_and_motion": "O 85%; bends VO₄ groups"}, {"frequency_cm-1": 536, "symmetry": "Bg", "kinetic_energy_and_motion": "O 93%; stretches Y–O"}, {"frequency_cm-1": 570, "symmetry": "Ag", "kinetic_energy_and_motion": "O 96%; stretches Y–O"}, {"frequency_cm-1": 667, "symmetry": "Bg", "kinetic_energy_and_motion": "O 80%, V 20%; stretches V–O antisymmetrically"}, {"frequency_cm-1": 685, "symmetry": "Ag", "kinetic_energy_and_motion": "O 79%, V 21%; stretches V–O antisymmetrically"}, {"frequency_cm-1": 700, "symmetry": "Ag", "kinetic_energy_and_motion": "O 83%, V 16%; stretches V–O antisymmetrically"}, {"frequency_cm-1": 730, "symmetry": "Bg", "kinetic_energy_and_motion": "O 80%, V 19%; stretches V–O antisymmetrically"}, {"frequency_cm-1": 740, "symmetry": "Ag", "kinetic_energy_and_motion": "O 71%, V 29%; stretches V–O antisymmetrically"}, {"frequency_cm-1": 806, "symmetry": "Bg", "kinetic_energy_and_motion": "O 99%; stretches V–O symmetrically"}, {"frequency_cm-1": 811, "symmetry": "Ag", "kinetic_energy_and_motion": "O 98%; stretches V–O symmetrically"}, {"frequency_cm-1": 813, "symmetry": "Bg", "kinetic_energy_and_motion": "O 73%, V 26%; stretches V–O antisymmetrically"}], "optical_modes_by_where_symmetry_allows_them": {"Raman": "24Ag + 24Bg", "infrared": "23Au + 22Bu"}}, "structure": {"cell": {"a": 15.083, "b": 6.828, "c": 10.261, "beta": 121.76}, "sites": [["Y", "8f", 0.0326, 0.2396, 0.4558], ["Y", "8f", 0.1339, 0.1418, 0.8328], ["V", "8f", 0.1856, 0.4037, 0.3102], ["O", "8f", 0.0202, 0.1036, 0.903], ["O", "8f", 0.0781, 0.515, 0.1473], ["O", "8f", 0.1115, 0.191, 0.3084], ["O", "8f", 0.194, 0.1595, 0.6675], ["O", "8f", 0.2064, 0.4299, 0.9577]], "relaxed_in": "r²SCAN+U (U = 1 eV on V)", "starting_structure": "a calculated one from the Materials Project"}, "ground_state": {"method": "r²SCAN+U", "program": "dft", "energy_above_hull_meV_per_atom": 68, "magnetic_order": "ferromagnetic", "kind_of_order_is_decided_in_this_method": false}, "notes_on_the_results": {"notes": ["The lines' areas aren't calculated. The DFT code gives a magnet's only in a GGA, and in PBEsol without a U this one has no gap, or almost none.", "A separate calculation of its harmonic spectrum, by frozen waves, found no imaginary mode at its own wavevectors.", "The remaining notes are on the crystal's structure and ground state.", "The magnetic order is undecided, since the lowest states are too close to rank with confidence.", "The gap depends on the order: in r²SCAN+U and on the same k-points, another state, with opposed spins and no net moment, has a gap that is 0.10 eV wider."]}, "run_times": {"this_property": ["r²SCAN+U finite-difference Γ-point phonons with their ground state (32 atoms, 60 k-points, spin-polarised): 64 min on 16 vCPUs (AMD EPYC).", "PBEsol single point (32 atoms, 24 k-points, spin-polarised): 26 s on 4 vCPUs (AMD EPYC).", "Together these used 17 vCPU-hours."]}}